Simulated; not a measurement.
{"formula": "LiTaO3", "space_group": "Pnma", "property": "point defect", "of": {"defect": "O vacancy", "site": ["O", "4c", 0.3917, 0.25, 0.6924]}, "method": {"name": "r²SCAN supercell at one k-point, searched from several starting structures in PBEsol, corrected for its size, and set against HSE06's band edges", "program": "VASP 6.6.1, with our DFT code for the band edges and the permittivity, and pydefect 0.10.1 for the correction", "known_error": "Seven anion vacancies' levels were 0.6 eV from measured ones on average; formation energies were 0.5 eV off for Schottky and Frenkel pairs, nearly all in halides, and a like calculation of neutral oxygen vacancies was 0.8 eV off."}, "notes": ["The remaining notes are on the crystal's structure and ground state.", "In a wide-gap oxide of Ti, V, Nb, Ta, Mo or W, the gap in r²SCAN is typically 0 to 15% below the measured edge of absorption, by our tests."], "caution": "Some of these results are doubtful; see the notes after them.", "structure": {"cell": {"a": 5.076, "b": 8.499, "c": 4.702}, "sites": [["Li", "4a", 0, 0, 0], ["Ta", "4c", 0.0564, 0.25, 0.4431], ["O", "4c", 0.3917, 0.25, 0.6924], ["O", "8d", 0.2022, 0.6023, 0.7068]], "relaxed_in": "r²SCAN", "starting_structure": "a calculated one from the Materials Project"}, "values": {"host_band_gap_eV": 4.24, "stable_charges": [2, 1, 0], "further_charges_may_be_stable": true, "transition_levels": [{"charges": "+2/+1", "above_valence_band_eV": 3.77, "below_conduction_band_eV": 0.48, "kind": "electron localised at the defect"}, {"charges": "+1/0", "above_valence_band_eV": null, "below_conduction_band_eV": null}], "formation_energy_with_fermi_level_at_valence_band_top_eV": {"+2": -5.55, "+1": -1.78, "0": 2.27}, "formation_energy_with_fermi_level_in_mid_gap_eV": -1.31, "growth_for_these_energies": {"favours_the_defect": "most", "chemical_potentials_from_elements_at_0_K_eV": {"O": -4.2}, "in_equilibrium_with": ["the phases into which the crystal would decompose, in its place", "solid Li₃TaO₄ from the Materials Project", "solid LiTa₃O₈ from the Materials Project", "solid LiTaO₂ (structure by analogy)"]}, "opposite_growth": {"chemical_potentials_from_elements_at_0_K_eV": {"O": -2.08}, "in_equilibrium_with": ["the phases into which the crystal would decompose, in its place", "solid Li₃TaO₄ from the Materials Project", "solid LiTa₃O₈ from the Materials Project", "solid Li₁₅Ta₁₆O₄₈ (structure by analogy)"], "adds_to_formation_energy_eV": 2.11}, "unpaired_electrons": {"+2": 0, "+1": 1, "0": 0}, "capture_of_a_carrier": {"charge_before": 1, "captures": "hole", "zero_phonon_line_eV": 3.77, "relaxation_energy_eV": 0.88, "mean_phonon_energy_meV": 72, "huang_rhys_factor": 12.1, "classical_barrier_to_nonradiative_capture_eV": 2.37, "emission_peak_if_radiative_eV": 2.89, "emission_width_at_300_K_eV": 0.63}}, "ground_state": {"method": "r²SCAN", "program": "our DFT code", "energy_above_hull_meV_per_atom": 111, "magnetic_order": "none"}, "notes_on_the_results": {"notes": ["Charges from +2 to 0 were calculated, in a supercell of 80 atoms whose images lie 9.9 Å apart. There, at one mean-value k-point, away from Γ, VASP relaxed seven defect structures with PBEsol, and then, with r²SCAN, the best at each charge that the defect held. A relaxation stops, often at its first step in the second functional, once it is predicted to gain under 4 meV more in the first or 8 meV in the second, and that gain is counted. One that runs out of steps may have up to 50 meV left. The size correction (after Kumagai and Oba) uses a static permittivity of 19 to 76 by axis. Of two sites it is on the one that is lowest at a charge of +2, by 0.33 eV in PBEsol. Its other charges were started only there, and on another site its levels may differ.", "Aligned by the mean electrostatic potential, HSE06's valence-band top lies 0.76 eV below r²SCAN's, and its conduction-band bottom 0.32 eV above r²SCAN's, whose gap is 3.16 eV with the supercell's settings. These values leave out spin–orbit coupling, which hardly changes the ground state's gap. Unless it is said below, a deep level stays put while those edges move, so its depth changes by that edge's shift.", "At the level (+2/+1) the electron is localised on and around one Ta (one with 6 O neighbours). Its energy is taken from the orbital that it fills, in the distorted cell with that orbital empty, since r²SCAN would spread it out, and moves with the conduction-band bottom from r²SCAN to HSE06. The level (+1/0) isn't settled, since if the localised electron comes out too deep, it comes out too near the conduction band. The crossing (+2/0) doesn't depend on that, and lies 3.91 eV above the valence-band top.", "At a charge of +2, its 2 nearest Ta (at first 1.91 to 2.07 Å away) move about 0.3 Å outwards. At a charge of 0, its 2 nearest Ta (at first 1.91 to 2.07 Å away) move by under 0.05 Å on average. At a charge of +1 the defect has the localised electron. 46% of its orbital is on one Ta, with 24% on another Ta nearby. The first Ta's 6 bonds to O, of 1.90 to 2.72 Å, lengthen by between 0.00 and 0.08 Å.", "These energies put the crystal 73 meV per atom above its competing phases of other formulas, so it is taken as level with them, which narrows the chemical potentials' range or fixes them.", "At a charge of +1 the defect can capture a hole from the valence-band top, which frees 3.77 eV. The atoms then move, by 1.9 amu^½ Å in mass-weighted distance, and give 0.88 eV to phonons, so the emission peaks at 2.89 eV. Of that relaxation, 0.38 eV is the correction for the cell's size, mostly for the ions' polarisation beyond it. The motion and its forces are only those within the cell. By the forces that set off that motion, the phonons' mean energy is 72 meV, and so the Huang–Rhys factor is 12. That makes the band 0.59 eV wide at half its height in the cold, and 0.63 eV at 300 K. The two states' parabolas cross 2.4 eV up, which is the classical barrier to capture without light. Any error in HSE06's gap passes into these energies. Stiff modes rule the phonons' mean energy, so the Huang–Rhys factor is a lower bound. The hole is taken from its band's edge, though by this method it first traps itself in this crystal, by 0.63 eV, which would lower the zero-phonon line by as much. In our tests in GaN, this method's emission peaks were 0.15 to 0.9 eV too low.", "No run was made at a negative charge, since the search stops where PBEsol shows no level of the defect's own for more electrons, so such a state isn't ruled out.", "These numbers aren't settled, and are only for information. Counted from the valence-band top, the runs put the level (+1/0) at 4.05 eV.", "O₂ is taken as no richer than at 1000 K and 1 bar, and all else is at 0 K. With the Fermi level less than 2.77 eV above the valence-band top its energy is below zero, so it would form until it had pushed the Fermi level back. No growth is in equilibrium with so unstable a crystal. Its own atoms' chemical potentials are on average 0.07 eV higher than those that are used, and one element's may be many times that, which would shift the formation energies, but not the levels.", "The charge +1 is stable by only 0.14 eV, which is within this method's error, so it may not be stable at all. In such a compound of Ta, HSE06's gap may be too wide as well as too narrow, and the levels' depths err with it. The edges' error also passes into the formation energies of charged states, and of those with a shallow or localised carrier.", "The remaining notes are on the crystal's structure and ground state.", "The crystal lies 111 meV per atom above another structure of this formula, a measured one (COD 2101846) in space group R3c."]}, "run_times": {"this_property": ["Our DFT code, r²SCAN single point (20 atoms, 48 k-points): 11 s on 4 vCPUs (AMD EPYC).", "Our DFT code, HSE06 single point (20 atoms, 32 k-points): 26 s on 16 vCPUs (AMD EPYC).", "Our DFT code, r²SCAN single point with band energies (20 atoms, 108 k-points, bands at 4 k-points): 16 s on 4 vCPUs (Intel Xeon Platinum 8488C).", "Our DFT code, r²SCAN DFPT Γ-point phonons, permittivity and Born charges with their ground state (20 atoms, 48 k-points, 192-point k-mesh for the field's response in a reduced basis): 4.0 min on 16 vCPUs (AMD EPYC).", "pydefect, finite-size charge corrections, 13 runs: 2 to 7 s each on 4 vCPUs, summing to 37 s.", "Its runs, timed or not, include those on the perfect crystal, and any on an element, but not those behind its hull of competing phases."]}}